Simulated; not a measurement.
{"formula": "PrHoS3", "space_group": "Cmcm", "property": "band gap", "method": {"name": "HSE06, without phonons or spin–orbit coupling", "program": "our DFT code", "known_error": "In our tests on six semiconductors with 4f electrons in the core, HSE06's gap was narrower than the measured one, mostly an edge of absorption, by 0.35 eV on average and by up to 0.6."}, "notes": ["HSE06's band edges were sought on its k-mesh, at points where the ground state's bands lie at or near their edges, and where its own levels pointed to a narrower gap. So a place that symmetry doesn't fix is usually taken from those bands, and is only rough.", "Real 4f levels can lie within the gap, and absorb light below it.", "Coordinates of k are in the reciprocal axes of the conventional cell.", "The remaining notes are on the crystal's structure and ground state.", "Pr and Ho are calculated as trivalent, with their 4f electrons held in the core, so those moments and levels are left out. Their PAW files are pslibrary's, regenerated with an added f projector that was set by agreement with VASP."], "values": {"band_gap_eV": 1.52, "gap_type": "indirect", "valence_top_at": "Γ", "conduction_bottom_at": "zone-boundary point k = (0, 1, 0)", "least_direct_gap_eV": 1.96, "least_direct_gap_at": "near k = (0, 0.77, 0)"}, "structure": {"cell": {"a": 3.916, "b": 12.732, "c": 9.597}, "sites": [["Pr", "4c", 0, 0.253, 0.25], ["Ho", "4a", 0, 0, 0], ["S", "4c", 0, 0.912, 0.25], ["S", "8f", 0, 0.3582, 0.5644]], "relaxed_in": "r²SCAN", "starting_structure": "a guess, made by putting other elements into another crystal's structure, and relaxing or resizing it with learned potentials"}, "ground_state": {"method": "r²SCAN", "program": "our DFT code", "energy_above_hull_meV_per_atom": 0, "band_gap_eV": 1.06, "magnetic_order_without_4f_moments": "none"}, "run_times": {"this_property": ["Our DFT code, HSE06 single point with band energies (10 atoms, 96 k-points, bands at 1 k-point): 2.9 min on 16 vCPUs (Intel Xeon)."]}}